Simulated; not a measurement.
{"step": "Al(CH3)3* → Al(CH3)2* + CH3*", "covered_by": "CH3*, 7 in the cell, or 7.5 a nm²", "face": "NiAl(110)", "about": "Part of a network of reactions for the thermal atomic layer deposition of NiAl on itself. The slab was cut from the crystal at rev-vdW-DF2's lattice (a = 2.881 Å), and is 6.2 Å thick, with its lowest 50% of atoms held and Al and Ni outermost. In rev-vdW-DF2 it had the lowest surface energy of 8 endings of 5 low-index faces that aren't polar, each in its smallest cell, at chemical potentials midway between those of the film's equilibria with its two neighbouring solids. In rev-vdW-DF2's tests of this slab with Cl, CO and an adatom, a finer k-mesh than the energies' moved an energy of adsorption by up to 0.02 eV (1.2%), a wider cell (where the site was the same) by 0.01 eV (1.1%), and more held layers by 0.04 eV (2.9%), where the percentages are of those energies' mean size.", "method": "Plane-wave PAW DFT in our DFT code. rev-vdW-DF2 made the structures and vibrations, from starts that learned potentials proposed, and r²SCAN+rVV10, optB88-vdW and RPBE are single points on those structures. optB88-vdW is close kin to rev-vdW-DF2, so their agreement shows little. RPBE has no dispersion, so it binds large fragments too weakly, to the slab and to each other. A star marks what is adsorbed. Energies are electronic, with no zero-point energy unless they say so. PET-MAD ran with D3 dispersion. The slab is Al32Ni32, with its lowest 32 atoms held, in a cell of 0.94 nm² by 25 Å, with a dipole correction. Its k-mesh is 2×2 shifted for structures and 3×3 for energies, which are extrapolated from a Gaussian smearing of 0.2 eV. Each energy had a search for lower electronic states. rev-vdW-DF2's also tested for a magnet, and the other methods have spin only where it found one. In a bond or a structure the slab's atoms are marked (s) and the layer's (l), and z is from the slab's highest atom under the layer alone. Atoms count as bonded within 1.22 times the sum of their covalent radii plus 0.1 Å, and hollows of different stacking aren't told apart. Wavenumbers are with the slab held still, so by the reduced mass the stretch of a bond to one of its atoms is too low, by up to about half where that atom is much the lighter. The layer is held still too, so the stretch of a heavy atom's bond to one of its light atoms can be several times too low. The layer's copies are spectators, and whatever the equation names is added to them. Every structure has that same count, which stay whole on the slab but are arranged anew, and its energy is taken against the layer alone, as its own search arranged it, which needn't be the lowest way. What is added can squeeze the spectators into the rest of a small cell, which can cost more than on a wide face at this coverage. Only a metal atom that is added, bare or in a complex, may bond to spectators, and not if one of its ligands is their like. Any other bond to one counts as another species, and so as another step. Whether such a layer would form, or last at a process's temperature, isn't tested here. Each reactant and product is at its lowest found, in a cell of its own with the whole layer. But Al(CH3)3* was sought by landing the free molecule, so a lower form may lie behind a barrier. A path may pass through such a form, and the values still count from the given one.", "the_layer_alone_in_rev-vdW-DF2": {"copies_by_their_bonds": {"C to 1 Al and 2 Ni": 4, "C to 1 Al": 3}}, "search": "The learned potential PET-MAD began 18 scans and 40 guesses with the bonds half made, tried tops in 64 further arrangements of the spectators, and refined the lowest. DFT tried 2 of its lowest paths, and a lower one may exist. Moves between sites, of the spectators too, are taken to be faster than the step.", "known_errors": ["Against 15 barriers of small molecules on Ru, Rh, Ir and NiAl, derived from measurements (three are those of functionals that match molecular beams, one of them RPBE), the mean absolute error was 0.41 eV (46% of the mean size) in rev-vdW-DF2, 0.50 (55%) in r²SCAN+rVV10, 0.35 (39%) in optB88-vdW and 0.16 (18%) in RPBE. On average rev-vdW-DF2 put the 7 from the gas 0.56 eV (77%) too low, the 5 splittings on the surface 0.29 eV (31%) too low and the 3 recombinations 0.28 eV (22%) too high. In rev-vdW-DF2, 29 differences between them of over 0.2 eV (0.87 on average) were 58% off, and 86% had the right sign. So rev-vdW-DF2 missed our pass mark (0.2 eV and 25%, with differences under 50% off and 85% right in sign). RPBE met it. Trends between faces are barely tested. No measured case had a halogen, a precursor or a large ligand, or was on Mo or a silicide.", "In all 26 whole reactions that were checked against tabulated enthalpies (of metal halides, carbonyls and RuO₄), all four methods put the way from the gaseous precursor to the film too far uphill, by a mean 1.6 to 1.9 eV a molecule (47% to 57% of the mean size). Their spread doesn't show this error, and how it's shared among the steps is unknown.", "That check is of clean faces. Among spectators only two values were checked, water's binding among O on Ru and CO's barrier to burning among O on Rh (with 0.44 of a layer, against the measured 0.5), and the mean absolute error was 0.18 eV (20% of the mean size) in rev-vdW-DF2, 0.33 (37%) in r²SCAN+rVV10, 0.18 (21%) in optB88-vdW and 0.27 (30%) in RPBE. These are too few for a pass.", "A lower arrangement may exist. A fragment that is no step's reactant has seldom had such a start.", "Of 161 random states and tops on covered faces, a search twice as long from another seed found one lower by over 0.1 eV for 29 (18%), by 1.12 eV at most, and only a higher one for 25. It found one for 1 of the 2 that had none.", "In 14 random cases with no spin in the narrower cells, VASP's r²SCAN+rVV10 gave the saddles' heights over their two ends within 0.008 eV of this program's on average (1.0% of their mean size), and 0.04 eV at worst."], "outcome": "The top is a saddle that was converged on DFT's forces, with a negative curvature along its mode. DFT relaxations from its two sides gave the structures before and after it. Those could stop at 0.05 eV/Å, so either may be a shelf and no true minimum.", "top_above_the_reactants_eV": {"covered": {"rev-vdW-DF2": 1.14, "r²SCAN+rVV10": 1.06, "optB88-vdW": 1.26, "RPBE": 2.19, "range": "1.13 eV, 80% of their mean size (0.20 eV without RPBE)"}, "clean": {"rev-vdW-DF2": 0.13, "r²SCAN+rVV10": 0.06, "optB88-vdW": 0.21, "RPBE": 0.19}}, "top_above_the_free_molecule_eV": {"covered": {"rev-vdW-DF2": 0.55, "r²SCAN+rVV10": 0.4, "optB88-vdW": 0.53, "RPBE": 2.35, "range": "1.95 eV, 204% of their mean size (0.15 eV without RPBE)", "signs": "agree"}, "clean": {"rev-vdW-DF2": -0.78, "r²SCAN+rVV10": -1.02, "optB88-vdW": -0.73, "RPBE": 0.24}}, "top_above_the_products_eV": {"covered": {"rev-vdW-DF2": 0.88, "r²SCAN+rVV10": 0.95, "optB88-vdW": 0.88, "RPBE": 0.98, "range": "0.10 eV, 11% of their mean size (0.07 eV without RPBE)"}, "clean": {"rev-vdW-DF2": 0.24, "r²SCAN+rVV10": 0.33, "optB88-vdW": 0.2, "RPBE": 0.27}}, "reaction_energy_eV": {"covered": {"rev-vdW-DF2": 0.26, "r²SCAN+rVV10": 0.11, "optB88-vdW": 0.38, "RPBE": 1.22, "range": "1.11 eV, 225% of their mean size (0.27 eV without RPBE)", "signs": "agree"}, "clean": {"rev-vdW-DF2": -0.11, "r²SCAN+rVV10": -0.26, "optB88-vdW": 0.0, "RPBE": -0.08}}, "rise_of_the_top_from_the_clean_face_eV": {"rev-vdW-DF2": 1.33, "r²SCAN+rVV10": 1.42, "optB88-vdW": 1.25, "RPBE": 2.12, "range": "0.87 eV, 57% of their mean size (0.17 eV without RPBE)", "signs": "agree"}, "rates": {"about": "By transition-state theory, at kT/h over the highest in free energy of the top and the two sides, with no tunnelling, diffusion or count of equivalent paths. Where two fragments meet, a constant is per site, and is to be multiplied by both coverages. The adsorbate's atoms vibrate harmonically on a rigid slab, with imaginary modes and those under 50 cm⁻¹ raised to that, which understates the entropy of what is loosely bound. They leave out the layer's own vibrations and the entropy of its arrangements.", "°C": [200, 300, 400], "forward": {"rev-vdW-DF2_zero_point_change_to_the_top_eV": 0.05, "rev-vdW-DF2_prefactor_over_the_top_at_300_°C_per_s": "9.8e+09", "log10_rate_constant_per_s": {"rev-vdW-DF2": [-2.6, -0.4, 1.1], "r²SCAN+rVV10": [-1.7, 0.3, 1.6], "optB88-vdW": [-3.9, -1.5, 0.1], "RPBE": [-13.9, -9.8, -6.9], "range": [12.2, 10.1, 8.5], "range_without_RPBE": [2.2, 1.8, 1.5]}}, "backward": {"rev-vdW-DF2_zero_point_change_to_the_top_eV": 0.05, "rev-vdW-DF2_prefactor_over_the_top_at_300_°C_per_s": "7.4e+11", "log10_rate_constant_per_s": {"rev-vdW-DF2": [2.0, 3.7, 4.9], "r²SCAN+rVV10": [1.3, 3.1, 4.4], "optB88-vdW": [2.1, 3.7, 4.9], "RPBE": [1.0, 2.9, 4.2], "range": [1.1, 0.8, 0.7], "range_without_RPBE": [0.8, 0.6, 0.5]}}, "from_the_gas": {"about": "Of an ideal gas that is trapped at every collision, and then either leaves or takes this step, on 15 sites a nm². It assumes a free way to where the path begins, which may be a ready hole in the layer, so the real chance may be orders of magnitude lower.", "collisions_per_site_and_s_at_10_Pa": [9500.0, 8600.0, 8000.0], "log10_chance_per_collision_if_the_way_in_is_free": {"rev-vdW-DF2": [-13.9, -12.6, -11.7], "r²SCAN+rVV10": [-12.2, -11.3, -10.6], "optB88-vdW": [-13.7, -12.5, -11.6], "RPBE": [-33.1, -28.5, -25.2], "range": [20.9, 17.2, 14.6], "range_without_RPBE": [1.7, 1.3, 1.1]}}}, "in_rev-vdW-DF2": {"apart": {"Al(CH3)3*": "it lies clear of the slab", "Al(CH3)2*": "Al to 2 Al and 1 Ni", "CH3*": "C to 1 Al and 2 Ni"}, "along_the_path": {"before": {"eV_against_the_top_on_the_structures_mesh": -0.69, "parting_Al1–C10_Å": 1.98, "bonded": "it lies clear of the slab"}, "top": {"eV_against_the_top_on_the_structures_mesh": 0.0, "parting_Al1–C10_Å": 2.19, "bonded": "Al to 2 Al and 1 Ni; C to 1 Al"}, "after": {"eV_against_the_top_on_the_structures_mesh": -0.13, "parting_Al1–C10_Å": 3.41, "bonded": "Al to 1 Al and 1 Ni; C to 1 Al"}}, "at_the_top": {"bonds_to_the_slab_Å": {"Al1–Ni(s)": [2.67], "Al1–Al(s)": [2.88, 3.13], "C10–Al(s)": [2.34]}, "own_bonds_Å": {"Al1–C2": 2.0, "Al1–C6": 2.04, "Al1–C10": 2.19}, "bader_charge_e": -0.18, "bader_charges_e": {"Al1": 2.02, "C2": -0.65, "C6": -0.64, "C10": -0.8}, "work_function_eV": {"the_layer_alone": 4.01, "with_it": 4.37}, "wavenumbers_cm-1": "68 77 119 140 161 184 201 254 275 288 323 334 360 496 525 562 594 624 666 685 728 1144 1176 1200 1378 1393 1397 1411 1420 1426 2893 2908 2917 2968 2980 2981 3008 3032 3086", "to_the_nearest_spectators_Å": ["H13–H(l) 1.89", "H4–H(l) 2.01", "Al1–H(l) 2.43"], "structure_Å": "Al1 0.00 0.00 2.14; C2 -1.43 -0.92 3.19; H3 -2.17 -0.14 3.45; H4 -1.96 -1.78 2.78; H5 -0.98 -1.25 4.15; C6 0.31 1.52 3.47; H7 -0.55 1.48 4.16; H8 0.43 2.58 3.19; H9 1.20 1.27 4.06; C10 2.02 -0.80 2.40; H11 2.72 0.02 2.58; H12 1.56 -1.03 3.39; H13 2.61 -1.71 2.20; Al(s) -1.57 1.39 -0.18; Al(s) 1.77 -0.94 0.08; Ni(s) -0.67 -0.82 -0.31; H(l) 2.68 -3.48 1.54; H(l) -2.64 -3.23 1.57; H(l) 1.24 2.00 1.53"}}, "notes": ["Al(CH3)3* is bound differently on the clean face (Al to 2 Al and 2 Ni; C to 1 Al), so the two faces' values are of unlike states.", "In RPBE the reactant lies above the free molecule at this structure, so barriers and rates from that state mean little there."], "doubts": ["Some of these results are doubtful; see the notes after them."], "notes_on_the_results": {"doubts": ["In rev-vdW-DF2 1 of 5 starts of Al(CH3)2* didn't stay as they were. The lowest of those bonded to a spectator, or changed or pushed off one, 0.12 eV below the given state, which may be short-lived.", "On a rigid slab the saddle has no imaginary mode, so its lowest one is left out of the rates."]}, "run_times": ["a search for a fragment's layers with the learned potential PET-MAD (128 atoms): 3,520 s on 16 vCPUs (AMD EPYC).", "anneals by molecular dynamics, and relaxations with a learned potential, and not DFT (92 atoms): 120 s on one shared H100.", "relaxations with a learned potential, and not DFT (92 atoms): 2 s on one shared H100.", "rev-vdW-DF2 relaxation of a slab in our DFT code, 5 runs (92 atoms): 35 to 117 s each on 16 vCPUs (AMD EPYC).", "rev-vdW-DF2 single point on a slab in our DFT code, with a search for lower electronic states, 4 runs (92 to 105 atoms): 59 to 566 s each on 16 vCPUs (AMD EPYC, Intel Xeon).", "a search for a fragment's poses with the learned potential PET-MAD (77 atoms): 284 s on 16 vCPUs (AMD EPYC).", "a search for a step's saddles with the learned potential PET-MAD, 2 runs (77 to 105 atoms): 509 to 1,456 s each on 16 vCPUs (AMD EPYC, Intel Xeon).", "a search for a fragment's poses among spectators with the learned potential PET-MAD (105 atoms): 819 s on 16 vCPUs (AMD EPYC).", "rev-vdW-DF2 search for a saddle and its ends in our DFT code, with the learned potential PET-MAD choosing the steps (105 atoms): 775 s on 16 vCPUs (Intel Xeon).", "r²SCAN+rVV10 single point on a slab in our DFT code, with a search for lower electronic states, 2 runs (92 to 105 atoms): 205 to 315 s each on 16 vCPUs (Intel Xeon).", "optB88-vdW single point on a slab in our DFT code, with a search for lower electronic states, 2 runs (92 to 105 atoms): 34 to 126 s each on 16 vCPUs (AMD EPYC, Intel Xeon).", "RPBE single point on a slab in our DFT code, with a search for lower electronic states, 2 runs (92 to 105 atoms): 24 to 32 s each on 16 vCPUs (AMD EPYC).", "rev-vdW-DF2 force constants of an adsorbate by finite differences in our DFT code, 3 runs (105 atoms): 364 to 418 s each on 16 vCPUs (AMD EPYC, Intel Xeon)."]}